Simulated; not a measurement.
{"formula": "Sc2AsSe", "space_group": "P6_3/mmc", "property": "phonon-limited electrical resistivity", "method": {"name": "Harmonic phonons and their coupling to the electrons by linear response in r²SCAN, without spin–orbit coupling, and then the Boltzmann equation, whose result our own script scales to the converged plasma energy", "program": "dft", "known_error": "In our tests it gave 0.35 to 1.6 times the measured resistivities of 37 compounds, and typically 0.85 times."}, "notes": ["The mesh of phonons stands for a supercell 12 Å wide. The electrons' smearing of 0.4 eV, with which the phonons were calculated, can hide a weak charge-density wave. For the sums over the Fermi surface, the phonons and their coupling were interpolated onto a much denser mesh.", "The resistivity that is given without an axis is the inverse of the conductivity's mean over directions, the mean free path is a mean too, and the plasma energy a root mean square.", "Spin fluctuations are left out, and if they are strong here they would add to the resistivity.", "In our tests on 20 superconductors, λ in r²SCAN was typically 1.5 times the value inferred from experiment."], "caution": "Some of these results are doubtful; see the notes after them.", "structure": {"cell": {"a": 3.843, "c": 12.899}, "sites": [["Sc", "4f", "1/3", "2/3", 0.6156], ["As", "2a", 0, 0, 0], ["Se", "2c", "1/3", "2/3", 0.25]], "relaxed_in": "r²SCAN", "starting_structure": "a calculated one from the Alexandria database"}, "values": {"resistivity_300K_microohm_cm": 27, "resistivity_by_axis_300K_microohm_cm": {"a": 20, "c": 77}, "resistivity_rise_300K_percent_per_K": 0.38, "resistivity_77K_microohm_cm": 3.0, "resistivity_of_8nm_wire_along_best_of_three_axes_300K_microohm_cm": 32, "current_weighted_mean_free_path_300K_nm": 6.7, "drude_lifetime_300K_fs": 14, "electronic_thermal_conductivity_by_wiedemann_franz_300K_W_per_m_K": 28, "plasma_energy_eV": 3.6, "plasma_energy_by_axis_eV": {"a": 4.2, "c": 2.0}, "root_mean_square_fermi_speed_1e6_m_per_s": 0.44, "states_of_both_spins_at_fermi_level_per_eV_per_atom": 0.54, "electron_phonon_coupling_lambda": 0.28, "transport_electron_phonon_coupling": 0.31, "phonon_energy_below_which_half_of_the_transport_coupling_lies_meV": 25, "phonon_energy_below_which_half_of_the_resistivity_at_77K_lies_meV": 19}, "ground_state": {"method": "r²SCAN", "program": "dft", "energy_above_hull_meV_per_atom": 0, "magnetic_order": "none"}, "notes_on_the_results": {"notes": ["In μΩ cm, the resistivity is 1207 times the transport coupling, λ_tr, over the square of the plasma energy in eV, times 0.93 for how fully 300 K excites the phonons, and times 0.99 for the rest: the current favours the states that scatter least, and the bands change within kT of the Fermi level. The rise with temperature and the value at 77 K are by Ziman's formula, which at 77 K lay 10 to 80% above the full Boltzmann equation in our tests.", "The wire is a square one along a, the best of three directions at right angles, whose walls scatter every electron diffusely. Wires in other directions may differ: in our two tests on cubic metals, they gave up to 7% more in NiAl, and about twice as much in ReO₃.", "The mean free path isn't scaled to the converged plasma energy, and its convergence with the mesh for the Fermi surface wasn't checked. With an eighth of the points on the mesh for the Fermi surface, the resistivity comes out 2% lower, and changes by up to 2% along single directions, and the wire's differs by 1%. The full mesh's density of states is within 3% of the converged one. The phonons' own mesh wasn't refined. The phonons were calculated directly at none of the wavevectors that would double the primitive cell, so an instability there could be missed."]}, "run_times": {"this_property": ["r²SCAN single point, 2 runs (8 atoms): 6 s (72 k-points) and 17 s (676 k-points) on 4 vCPUs (Intel Xeon Platinum 8488C).", "r²SCAN relaxation (8 atoms, 300 k-points, 3 steps): 9 s on 4 vCPUs (Intel Xeon 6975P-C).", "r²SCAN DFPT electron–phonon coupling with its ground state, Boltzmann resistivity and Eliashberg equations (8 atoms, 243 k-points, 9-point q-mesh, 4,608-point fine k- and q-mesh): 10 min on 60 vCPUs (Intel Xeon).", "Together these used 10 vCPU-hours."]}}